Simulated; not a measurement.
{"formula": "Ni5AlP", "space_group": "P4/mmm", "property": "optical response and colour of a metal", "method": {"name": "r²SCAN", "program": "dft", "known_error": "In our tests on 21 metals, its reflectance near 633 nm missed the measured one by 4 percentage points in the median, but by 19 to 28 in copper, TiN and AuAl₂, and in an earlier test by 38 in VN."}, "notes": ["The spectrum is that of independent particles, without local fields or spin–orbit coupling. The free electrons' damping isn't calculated, but taken as 0.1 eV. The transitions between bands are smeared by 0.1 eV, and their lifetimes, which would smooth peaks and dips, are left out.", "A reflectance is a flat surface's at normal incidence, and the colour is that of its mirror reflection in daylight. They and ε are means over polarisations. The film is free-standing and has that mean ε, and the sunlight is AM1.5G. The sphere is far smaller than the wavelength, and a value for a range is a mean over photon energy.", "The lowest plasmon is taken as the first energy at which ε₁ rises through zero with an ε₂ under 2, or under 5 if that zero is sharp. The strongest peak of energy loss can lie far higher. Over 8 eV ε₁ often grazes zero, so the plasmon can be many eV wide, and another zero could have counted. Its energy hasn't been tested against measurement."], "values": {"unscreened_plasma_energy_of_free_electrons_eV": 2.98, "least_unscreened_plasma_energy_over_polarisations_eV": 2.79, "polarisation_of_plasmon_and_onset": "along c", "lowest_plasmon_eV": 20.26, "interband_onset_eV": null, "reflectance_percent": {"450 nm": 56, "550 nm": 60, "633 nm": 64, "650 nm": 66}, "permittivity_at_633_nm": {"ε1": -9.1, "ε2": 20}, "interband_ε2": {"0.5 eV": 21, "0.75 eV": 41, "1 eV": 70, "1.25 eV": 56, "1.5 eV": 44, "2 eV": 20, "3 eV": 10, "5 eV": 6.7}, "plasmonic_quality_−ε1/ε2_at_633_nm": 0.45, "colour_CIELAB": {"L*": 82, "a*": 0, "b*": 4, "C*": 4}, "sunlight_absorbed_by_an_opaque_piece_percent": 37, "daylight_through_a_10_nm_film_percent": 22, "width_of_hyperbolic_range_eV": 0.0, "absorption_of_a_small_sphere_in_water_um2_per_um3": {"400 to 700 nm": 18, "700 to 1350 nm": 3.0}, "mean_interband_ε2_from_800_to_2500_nm": 50}, "structure": {"cell": {"a": 3.568, "c": 6.154}, "sites": [["Ni", "1a", 0, 0, 0], ["Ni", "4i", 0, 0.5, 0.2873], ["Al", "1c", 0.5, 0.5, 0], ["P", "1b", 0, 0, 0.5]], "relaxed_in": "r²SCAN", "starting_structure": "a calculated one, made by putting other elements into a structure from the Materials Project or the Crystallography Open Database and relaxing it with the learned potential PET-OMat"}, "ground_state": {"method": "r²SCAN", "program": "dft", "energy_above_hull_meV_per_atom": 0, "magnetic_order": "none"}, "notes_on_the_results": {"notes": ["The free electrons' plasma energy is 2.98 eV (2.8 across c and 3.3 along c). The plasmon is given for light polarised along c, where the crystal conducts best. That polarisation's ε₁ first rises through zero at 0.41 eV, but with an ε₂ of 22 that is too damped to count as a plasmon. The lowest zero that is sharp, or has little loss, is the plasmon at 20.26 eV.", "Up to 8 eV, the mean ε₂ of the transitions between bands has local peaks of 73 at 1.1 eV and 7.2 at 6.6 eV. For light polarised along c, the ε₂ of the transitions between bands is already over 1 at 0.3 eV, the lowest energy that is looked at, so no onset is given. A clear window, in which it stays under 1 just above the plasmon, is looked for only where the plasmon lies under 5 eV.", "At 633 nm, depending on the polarisation, it reflects 66% across c and 61% along c, a contrast of 5 points.", "The absorption of a small sphere of it in water has no strong, clear peak between 0.5 and 5 eV, but rises to 60 μm² per μm³ by 5 eV. The sphere's plasmon needs ε₁ near −3.5 and a small ε₂.", "From 5.01 eV to 5.79 eV, ε₁ is negative for one polarisation and positive for another, and that is the widest of several such stretches. But to count as hyperbolic it has to be larger in size than ε₂ in both, and no such range is 0.05 eV wide. Within that stretch it comes nearest at 5.56 eV, where ε is −0.44 + 6.1i across c and 2.0 + 6.1i along c."]}, "run_times": {"this_property": ["r²SCAN single point with independent-particle optics (7 atoms, 720 k-points, 180-point k-mesh for the optics, 102 bands, k·p interpolation between the k-points): 73 s on 4 vCPUs (AMD EPYC)."]}}